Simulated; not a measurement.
{"formula": "K3Sc2PaTe6", "space_group": "C2/m", "property": "orbital make-up of the electronic states", "method": {"name": "r²SCAN+rVV10, with Löwdin's projections of the states", "program": "our DFT code", "known_error": "In our tests on 61 crystals, our DFT code and VASP agreed within 0.05 eV on a centre and 1 point on a share nine times in ten, but another choice of orbitals often changes a share by 10 to 60% of itself, and typically moves a centre by 0.1 eV, or by 0.3 for an early metal's d and 0.7 for a metal's p."}, "notes": ["Our DFT code projects the states on free atoms' orbitals, made orthogonal by Löwdin's method, and our own script averages over energy, so counts and shares are approximate.", "A shell's centre is the mean energy of the middle 80% of its filled states, over all its element's atoms, and its marks are the means around their 10% and 90% points. Its count includes its share of the bonds, so a formally empty shell has one too.", "Energies are from the Fermi level, and states are counted down to −12 eV, or −17 for K 3p, Sc 3d, Pa 6d, Te 5s and Te 5p. A shell may have gaps between its marks, so its centre is a mean and needn't be a level. Weight in a distant band can pull a mark far out, and the centre too.", "In reality the 5f states of Pa are much changed by spin–orbit coupling and by correlation, which are left out, so their figures are only a rough guide.", "Densities of states are of both spins, and are converged to about 5%, except beside narrow peaks and in dips. Those at the Fermi level are averaged over about 0.1 eV, so beside a steep edge they take in its tail.", "The empty d shell of K isn't projected on, though those of Ca, Sr and Ba are. So the other atoms' figures take in part of that weight, and can read up to about a fifth higher than they would beside one of those three.", "The rest of the states lies in shells that aren't named, such as most elements' outer s, or in no orbital, as between the atoms. Most metals' empty p shells aren't projected on, so their neighbours' counts and shares take in part of that weight.", "The d shells of Sc and Pa are wide enough to take in part of the neighbours' states, so their weight in the filled states and at the Fermi level can be too high.", "These states are calculated without spin–orbit coupling, which would split Te 5p.", "The remaining notes are on the crystal's structure and ground state.", "Few compounds of Pa have been made, so a missing competing phase is likelier than usual.", "A partly filled 5f shell has several states in r²SCAN, and a calculation can end in one that is up to 0.1 eV per atom above the lowest, with another gap and another ranking of the magnetic orders. In our tests, r²SCAN's volumes for metals with moments on uranium, plutonium or americium ran from 6% too small to 15% too large.", "The ground state's moments on protactinium are the spins alone, without the orbital moments that spin–orbit coupling brings. The real moments on protactinium, and their order, may be quite different, and in many such metals they vanish.", "DFT can miss strong correlation in the 5f bands of protactinium, so the real states at the Fermi level may be quite different.", "r²SCAN+rVV10 can give a metal moments that are too large, or that the real one lacks, and can choose the wrong order."], "caution": "The crystal's structure or ground state is in some doubt; see the notes after the results.", "values": {"filled_shells": {"K 3p": {"electrons_per_atom": 6.0, "centre_eV": -15.46, "lower_mark_eV": -15.5, "upper_mark_eV": -15.4}, "Sc 3d": {"electrons_per_atom": 1.7, "centre_eV": -3.1, "lower_mark_eV": null, "upper_mark_eV": -0.6}, "Pa 6d": {"electrons_per_atom": 2.5, "centre_eV": null, "lower_mark_eV": null, "upper_mark_eV": -2.2}, "Pa 5f": {"electrons_per_atom": 1.9, "centre_eV": -1.08, "lower_mark_eV": -3.2, "upper_mark_eV": -0.1}, "Te 5s": {"electrons_per_atom": 1.7, "centre_eV": -11.78, "lower_mark_eV": -12.2, "upper_mark_eV": -11.2}, "Te 5p": {"electrons_per_atom": 4.8, "centre_eV": -3.39, "lower_mark_eV": -4.6, "upper_mark_eV": -2.4}}, "states_at_the_fermi_level_per_eV_per_atom": 0.55, "mean_states_per_eV_per_atom_in_ranges_from_the_fermi_level": {"−1.5 to 0 eV": 0.11, "−0.3 to 0 eV": 0.28, "0 to 0.3 eV": 0.71, "0 to 1.5 eV": 1.21}, "shares_at_the_fermi_level_percent": {"Sc 3d": 44, "Pa 5f": 34, "Pa 6d": 10, "Te 5p": 4, "the rest": 7}, "states_at_the_fermi_level_per_eV_per_atom_of_its_element": {"Sc 3d": 1.46, "Pa 6d": 0.67, "Pa 5f": 2.23, "Te 5s": 0.004, "Te 5p": 0.048}}, "structure": {"cell": {"a": 7.537, "b": 13.074, "c": 8.499, "beta": 107.28}, "sites": [["K", "2a", 0, 0, 0], ["K", "4g", 0, 0.3378, 0], ["Sc", "4h", 0, 0.167, 0.5], ["Pa", "2d", 0, 0.5, 0.5], ["Te", "4i", 0.222, 0, 0.7059], ["Te", "8j", 0.2426, 0.3267, 0.7077]], "relaxed_in": "r²SCAN+rVV10", "starting_structure": "a calculated one from the Alexandria database"}, "ground_state": {"method": "r²SCAN+rVV10", "program": "our DFT code", "energy_above_hull_meV_per_atom": 19, "magnetic_order": "ferromagnetic", "kind_of_order_is_decided_in_this_method": false}, "notes_on_the_results": {"notes": ["Part of Pa 6d lies far down, among the s bands, which pull its lower mark down to −11.8 eV, and can pull its centre too, which comes out at −4.55 eV, so neither is given as a value.", "Part of Sc 3d lies far down, among the s bands, which pull its lower mark down to −7.1 eV, so that isn't given as a value.", "Within 1.5 eV of the Fermi level the density of states, per eV and atom and averaged over about 0.1 eV, is highest (2.17) at +1.10 eV. It stays above half of that from +0.88 to +1.33 eV. Unaveraged, it is under 0.002, as in a gap or a very light band, from about −1.63 to −0.58 eV.", "The remaining notes are on the crystal's structure and ground state.", "The magnetic order is undecided, since an order that lay near or below parallel spins in rougher runs has no final run on this structure."]}, "run_times": {"this_property": ["Our DFT code, r²SCAN+rVV10 single point with density of states, with its SCF unconverged (24 atoms, 75 k-points, 432-point k-mesh for the density of states, spin-polarised): 23 min on 16 vCPUs (Intel Xeon).", "Our DFT code, r²SCAN+rVV10 single point with density of states (24 atoms, 75 k-points, 432-point k-mesh for the density of states, spin-polarised): 44 min on 32 vCPUs (Intel Xeon).", "Together these used 29 vCPU-hours."]}}